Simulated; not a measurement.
{"formula": "Gd2Ge2O7", "space_group": "Fd-3m", "property": "Mössbauer parameters", "of": {"nucleus": "155Gd"}, "method": {"name": "r²SCAN", "program": "dft", "known_error": "In our tests its isomer shifts missed 17 measured ones by 0.02 mm/s on average, of a range of 0.7."}, "notes": ["The parameters are for atoms at rest. Velocities are for the γ ray of 86.5 keV. The coupling is eQVzz, for the ground level's tabulated quadrupole moment Q of +1270 mb (Stone, IAEA, INDC(NDS)-0833, 2021).", "The isomer shift is against a source in SmPd₃, from the density at the nucleus by a straight line that is fitted to the measured shifts of 17 sites. Thirteen of those sites are in closely related silicides, and none is in an oxide. In our tests on three metals, Vzz was 0.4 to 1.6 times the measured one.", "Spin–orbit coupling is left out, which can move the gradients at and beside Gd. In our tests it moved some heavy elements' by next to nothing, and Bi's in Bi₂Se₃ by over half.", "The gradients are those of the magnetic state, whose order, uneven filling of the orbitals or slight distortion can give a site a gradient or an asymmetry that the structure's symmetry forbids.", "The remaining notes are on the crystal's structure and ground state.", "The gap in r²SCAN is typically 20 to 30% too narrow, by our tests.", "r²SCAN can choose the wrong magnetic order, or give one to a crystal that really has none."], "caution": "The crystal's structure or ground state is in some doubt; see the notes after the results.", "values": {"sites": {"Gd": {"isomer_shift_mm_per_s": 0.52, "quadrupole_coupling_mm_per_s": -11.41, "Vzz_1e21_V_per_m2": -25.9, "asymmetry": 0.0, "Vzz_axis": "along ⟨111⟩ (towards a neighbouring O)"}}}, "structure": {"origin_choice": 2, "cell": {"a": 10.005}, "sites": [["Gd", "16c", 0, 0, 0], ["Ge", "16d", 0.5, 0.5, 0.5], ["O", "8a", 0.125, 0.125, 0.125], ["O", "48f", 0.4252, 0.125, 0.125]], "relaxed_in": "r²SCAN", "starting_structure": "a guess, made by putting other elements into another crystal's structure, and relaxing or resizing it with learned potentials"}, "ground_state": {"method": "r²SCAN", "program": "dft", "energy_above_hull_meV_per_atom": 10, "magnetic_order": "antiferromagnetic"}, "notes_on_the_results": {"notes": ["No hyperfine field is given, since in our tests at Eu and Gd its contact part was 3 to 8 times the whole measured field.", "The remaining notes are on the crystal's structure and ground state.", "The crystal lies 10 meV per atom above another structure of this formula, one from OQMD in space group P4_12_12."]}, "run_times": {"this_property": ["r²SCAN single point with electric field gradients (22 atoms, 6×6×6 k-mesh, spin-polarised): 37 s on 16 vCPUs (AMD EPYC)."]}}